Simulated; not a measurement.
{"formula": "Sc2TaNbC4", "space_group": "P2/m", "property": "relaxed structure and formation energy", "method": {"name": "r²SCAN", "program": "dft", "known_error": "On alloys and other crystals with few anions or none in our tests, it missed measured formation enthalpies by 0.05 eV per atom and volumes by 1.5% on average. Its competing phases and elements may have used one too. Put on one zero, their energies agreed within 0.13 meV per atom in nine of ten, but about one magnetic run in fifty ended in another state."}, "notes": ["A learned potential took the relaxation's first steps, and DFT finished it. No distortion of lower symmetry was looked for, except any that an order of spins or orbitals brings, so the crystal may be unstable against one.", "The values with spin–orbit coupling rest on a further run, with no atom moved. All the others leave it out.", "The hull is built from a list of measured and predicted phases of these elements, in the same method. Most of those were relaxed by a learned potential and then loosely by DFT, which in a few left the potential's cell as it was.", "In our tests the cohesive energies of 22 transition metals missed by 0.4 eV per atom on average, and a compound carries its elements' errors in proportion.", "The states at the Fermi level are averaged over about 0.1 eV.", "A label such as Sc1 counts that element's sites, in the structure's order.", "Our list of phases has no other structure of this formula, so none was compared."], "structure": {"cell": {"a": 5.539, "b": 3.198, "c": 5.613, "beta": 109.24}, "sites": [["Sc", "1a", 0, 0, 0], ["Sc", "1e", 0.5, 0.5, 0], ["Ta", "1f", 0, 0.5, 0.5], ["Nb", "1g", 0.5, 0, 0.5], ["C", "2m", 0.2436, 0, 0.7343], ["C", "2n", 0.2538, 0.5, 0.2649]], "relaxed_in": "r²SCAN", "before_relaxation": {"source": "a calculated one from the Alexandria database", "space_group": "P2/m", "cell": {"a": 5.548, "b": 3.209, "c": 5.628, "beta": 109.13}, "sites": [["Sc", "1a", 0, 0, 0], ["Sc", "1e", 0.5, 0.5, 0], ["Ta", "1f", 0, 0.5, 0.5], ["Nb", "1g", 0.5, 0, 0.5], ["C", "2m", 0.2436, 0, 0.7354], ["C", "2n", 0.253, 0.5, 0.2633]]}}, "values": {"formation_energy_eV_per_atom": -0.788, "energy_above_hull_meV_per_atom": 1, "cohesive_energy_eV_per_atom": 7.4, "band_gap_eV": 0.0, "states_at_fermi_level_per_eV_per_atom": 0.13, "unenhanced_sommerfeld_coefficient_mJ_per_K2_per_mol_of_atoms": 0.3, "density_g_per_cm3": 7.29, "volume_Å3_per_atom": 11.73, "magnetic_order": "none", "formation_energy_with_spin_orbit_eV_per_atom": -0.786, "band_gap_with_spin_orbit_eV": 0.0, "states_at_fermi_level_with_spin_orbit_per_eV_per_atom": 0.13, "dimensions_of_bonding": 3, "is_polar": false, "nearest_neighbours_Å": {"Ta–C": 2.22, "Nb–C": 2.23, "Sc–C": 2.32}, "neighbours": {"Sc1": "6 C at 2.32 Å, 6 Sc at 3.20 Å, 2 Nb at 3.23 Å and 4 Ta at 3.23 Å [ScC₆ octahedron, angles 87 to 93°]", "Sc2": "6 C (4 at 2.32 and 2 at 2.33 Å), 6 Sc at 3.20 Å, 2 Ta at 3.23 Å and 4 Nb at 3.23 Å [ScC₆ octahedron, angles 87 to 93°]", "Ta": "6 C at 2.22 Å, 4 Nb at 3.20 Å, 2 Ta at 3.20 Å and 6 Sc at 3.23 Å [TaC₆ octahedron]", "Nb": "6 C at 2.23 Å, 4 Ta at 3.20 Å, 2 Nb at 3.20 Å and 6 Sc at 3.23 Å [NbC₆ octahedron]", "C1": "2 Ta at 2.22 Å, 1 Nb at 2.23 Å and 3 Sc at 2.32 Å", "C2": "1 Ta at 2.22 Å, 2 Nb at 2.23 Å and 3 Sc (2 at 2.32 and 1 at 2.33 Å)"}, "lowest_mixture_of_other_formulas": [{"formula": "ScNbC2", "space_group": "R-3m", "share_of_atoms": 0.5, "formation_energy_eV_per_atom": -0.748, "structure_is_from": "OQMD"}, {"formula": "ScTaC2", "space_group": "R-3m", "share_of_atoms": 0.5, "formation_energy_eV_per_atom": -0.829, "structure_is_from": "OQMD"}], "energy_above_that_mixture_meV_per_atom": 1}, "notes_on_the_results": {"notes": ["Through its 6 C, Sc1 shares edges with 6 Sc, 4 Ta and 2 Nb, and corners with 6 Nb. Through its 6 C, Sc2 shares edges with 6 Sc, 2 Ta and 4 Nb, and corners with 6 Ta. Through its 6 C, Ta shares edges with 6 Sc, 2 Ta and 4 Nb, and corners with 6 Sc. Through its 6 C, Nb shares edges with 6 Sc, 4 Ta and 2 Nb, and corners with 6 Sc.", "The formation energy is relative to hcp Sc (ferromagnetic in r²SCAN, unlike the real metal; the moments lower that metal by about 40 meV per Sc atom), bcc Ta, bcc Nb and graphite.", "No lower state came from starting with parallel spins.", "Its electrons could fill whole bands, but these overlap the next by at least 1.29 eV."]}, "run_times": {"relaxation_and_ground_state": ["The learned potential PET-MAD, first guess at the structure, which DFT may not use (8 atoms): 14 s on 4 vCPUs (AMD EPYC).", "r²SCAN single point, 4 runs (8 atoms): from 9 s (96 k-points, spin-polarised) to 16 s (336 k-points, spin-polarised, light settings) on 4 vCPUs (AMD EPYC), summing to 49 s.", "r²SCAN single point (8 atoms, 972 k-points): 11 s on 16 vCPUs (AMD EPYC).", "r²SCAN relaxation, 2 runs (8 atoms): 8 s (384 k-points, 5 steps) and 14 s (972 k-points, 4 steps) on 16 vCPUs (AMD EPYC).", "r²SCAN single point with band energies (8 atoms, 432 k-points, bands at 636 k-points): 10 s on 16 vCPUs (AMD EPYC).", "r²SCAN single point with density of states (8 atoms, 250 k-points, 2,000-point k-mesh for the density of states): 8 s on 16 vCPUs (AMD EPYC).", "r²SCAN+SOC single point with density of states (8 atoms, 250 k-points, 2,000-point k-mesh for the density of states): 27 s on 16 vCPUs (AMD EPYC).", "Together these used 25 vCPU-minutes."]}}